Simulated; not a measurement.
{"formula": "TiSbS2", "space_group": "R-3m", "property": "optical response and colour of a metal", "method": {"name": "r²SCAN", "program": "dft", "known_error": "In our tests on 21 metals, its reflectance near 633 nm missed the measured one by 4 percentage points in the median, but by 19 to 28 in copper, TiN and AuAl₂, and in an earlier test by 38 in VN."}, "notes": ["The spectrum is that of independent particles, without local fields or spin–orbit coupling. The free electrons' damping isn't calculated, but taken as 0.1 eV. The transitions between bands are smeared by 0.1 eV, and their lifetimes, which would smooth peaks and dips, are left out.", "A reflectance is a flat surface's at normal incidence, and the colour is that of its mirror reflection in daylight. They and ε are means over polarisations. The film is free-standing and has that mean ε, and the sunlight is AM1.5G. The sphere is far smaller than the wavelength, and a value for a range is a mean over photon energy.", "The lowest plasmon is taken as the first energy at which ε₁ rises through zero with an ε₂ under 2, or under 5 if that zero is sharp. The strongest peak of energy loss can lie far higher."], "structure": {"cell": {"a": 3.398, "c": 25.157}, "sites": [["Ti", "3a", 0, 0, 0], ["Sb", "3b", 0, 0, 0.5], ["S", "6c", 0, 0, 0.3905]], "relaxed_in": "r²SCAN", "starting_structure": "a calculated one from the Alexandria database"}, "values": {"unscreened_plasma_energy_of_free_electrons_eV": 5.47, "least_unscreened_plasma_energy_over_polarisations_eV": 4.14, "polarisation_of_plasmon_and_onset": "across c", "lowest_plasmon_eV": 7.64, "interband_onset_eV": null, "reflectance_percent": {"450 nm": 48, "550 nm": 52, "633 nm": 52, "650 nm": 52}, "permittivity_at_633_nm": {"ε1": -5.5, "ε2": 11}, "interband_ε2": {"0.5 eV": 23, "0.75 eV": 22, "1 eV": 32, "1.25 eV": 18, "1.5 eV": 14, "2 eV": 10, "3 eV": 6.0, "5 eV": 7.2}, "plasmonic_quality_−ε1/ε2_at_633_nm": 0.49, "colour_CIELAB": {"L*": 77, "a*": -3, "b*": 4, "C*": 5}, "sunlight_absorbed_by_an_opaque_piece_percent": 39, "daylight_through_a_10_nm_film_percent": 43, "width_of_hyperbolic_range_eV": 0.02, "absorption_of_a_small_sphere_in_water_um2_per_um3": {"400 to 700 nm": 25, "700 to 1350 nm": 7.2}, "mean_interband_ε2_from_800_to_2500_nm": 22}, "ground_state": {"method": "r²SCAN", "program": "dft", "energy_above_hull_meV_per_atom": 100, "magnetic_order": "none"}, "notes_on_the_results": {"notes": ["The free electrons' plasma energy is 5.47 eV (6.0 across c and 4.1 along c). The plasmon is given for light polarised across c, where the crystal conducts best. That polarisation's ε₁ first rises through zero at 3.39 eV, but with an ε₂ of 6.0 that is too damped to count as a plasmon. The lowest zero that is sharp, or has little loss, is the plasmon at 7.64 eV. By axis, the lowest plasmons are: 7.64 eV (a zero at 3.39 eV is too damped) across c and none under 8 eV (a zero at 1.74 eV is too damped) along c.", "Up to 8 eV, the mean ε₂ of the transitions between bands has local peaks of 33 at 1.0 eV and 12 at 4.1 eV. For light polarised across c, the ε₂ of the transitions between bands is already over 1 at 0.3 eV, the lowest energy that is looked at, so no onset is given. A clear window, in which it stays under 1 just above the plasmon, is looked for only where the plasmon lies under 5 eV.", "At 633 nm, by axis, ε is −9.7 + 14i across c and 3.0 + 5.4i along c. Depending on the polarisation, it reflects 65% across c and 25% along c, a contrast of 40 points.", "Between 0.5 and 5 eV, a small sphere of it in water absorbs with its most prominent peak at 2.98 eV, where its cross-section for each volume is 44 μm² per μm³ and ε is −2.5 + 5.5i for the polarisation that absorbs most. By 5 eV that cross-section has risen further, to 71. The sphere's plasmon needs ε₁ near −3.5 and a small ε₂.", "From 1.74 eV to 3.38 eV, ε₁ is negative for one polarisation and positive for another, and that is the widest of several such stretches. But to count as hyperbolic it has to be larger in size than ε₂ in both, and no such range is 0.05 eV wide. Within that stretch it comes nearest at 2.48 eV, where ε is −7.3 + 7.2i across c and 9.8 + 6.7i along c."]}, "run_times": {"this_property": ["r²SCAN single point with independent-particle optics (4 atoms, 784 k-points, 51 bands, k·p interpolation between the k-points): 33 s on 4 vCPUs (Intel Xeon)."]}}